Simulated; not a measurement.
{"formula": "Rh2S3", "space_group": "R-3", "property": "electric field gradients and quadrupole couplings", "method": {"name": "r²SCAN", "program": "dft", "known_error": "In our tests on 74 crystals, 83 quadrupole couplings of various elements lay typically 10% from the measured ones, and within 25% four times in five, though small ones can be far off."}, "notes": ["The gradients are for atoms at rest. Vzz is the tensor's principal value of largest size. A coupling is the size of eQVzz/h, for the isotope's tabulated quadrupole moment Q (Stone, IAEA, INDC(NDS)-0833, 2021). A site's number counts its element's sites in the structure's order."], "caution": "The crystal's structure or ground state is in some doubt; see the notes after the results.", "structure": {"cell": {"a": 6.055, "c": 16.416}, "sites": [["Rh", "3a", 0, 0, 0], ["Rh", "3b", 0, 0, 0.5], ["Rh", "6c", 0, 0, 0.1819], ["S", "18f", 0.0127, 0.3138, 0.0921]], "relaxed_in": "r²SCAN", "starting_structure": "a calculated one from the Alexandria database"}, "values": {"sites": {"Rh1": {"Vzz_1e21_V_per_m2": -4.59, "asymmetry": 0.0}, "Rh2": {"Vzz_1e21_V_per_m2": 3.9, "asymmetry": 0.0}, "Rh3": {"Vzz_1e21_V_per_m2": 2.75, "asymmetry": 0.0}, "S": {"Vzz_1e21_V_per_m2": 5.01, "asymmetry": 0.09, "Vzz_axis": "towards a neighbouring Rh", "isotope": "33S", "quadrupole_coupling_size_MHz": 8.41, "highest_NQR_line_MHz": 4.21}}}, "ground_state": {"method": "r²SCAN", "program": "dft", "energy_above_hull_meV_per_atom": 72, "magnetic_order": "none"}, "notes_on_the_results": {"notes": ["Among the atoms of S, Vzz lies along 3 different directions.", "By Löwdin's projections, S's p orbital along the axis of Vzz holds 1.40 electrons, and the two across it 1.51 each on average. These counts move charge from anions to cations, so they compare only between sites with like neighbours, and to about 0.03 electron. In our tests an imbalance of under 0.2 electron followed the gradient poorly.", "The remaining notes are on the crystal's structure and ground state.", "The crystal lies 72 meV per atom above another structure of this formula, a measured one (COD 9007492) in space group Pbcn.", "In r²SCAN, a gap as narrow as this crystal's is often half the real one, or less."]}, "run_times": {"this_property": ["r²SCAN single point with electric field gradients (10 atoms, 6×6×6 k-mesh): 20 s on 4 vCPUs (Intel Xeon).", "r²SCAN single point (10 atoms, 6×6×6 k-mesh): 26 s on 4 vCPUs (Intel Xeon).", "Together these used 3.1 vCPU-minutes."]}}